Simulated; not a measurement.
{"formula": "YIrPdGe2", "space_group": "I-4m2", "property": "plasma frequency and Fermi velocity", "method": {"name": "r²SCAN", "program": "The DFT code and BoltzTraP2 26.3.1", "known_error": "In our tests on 28 metals, its plasma frequencies missed the measured ones by 13% in the median and were mostly too high, most of all in the magnets Fe and FeSn, at 1.7 and 2.6 times the measured."}, "notes": ["BoltzTraP2 interpolated the bands from 210 irreducible k-points. The sums over the Fermi surface are at 300 K, without spin–orbit coupling. The plasma frequency is Drude's, unscreened. All electrons are taken to have one mean free path λ, which isn't calculated. Correlations that make electrons heavier are left out."], "values": {"plasma_frequency_eV": 3.42, "rms_fermi_velocity_1e5_m_per_s": 4.29, "resistivity_times_mean_free_path_1e-16_ohm_m2": 19.7, "lowest_plasma_frequency_eV": 3.2, "highest_plasma_frequency_eV": 3.83, "resistivity_times_mean_free_path_along_best_axis_1e-16_ohm_m2": 17.6, "resistivity_times_mean_free_path_along_worst_axis_1e-16_ohm_m2": 21.0}, "structure": {"cell": {"a": 4.167, "c": 10.273}, "sites": [["Y", "2a", 0, 0, 0], ["Ir", "2c", 0, 0.5, 0.25], ["Pd", "2d", 0, 0.5, 0.75], ["Ge", "4e", 0, 0, 0.3805]], "relaxed_in": "r²SCAN", "starting_structure": "a calculated one from the Alexandria database"}, "ground_state": {"method": "r²SCAN", "program": "dft", "energy_above_hull_meV_per_atom": 68, "magnetic_order": "none"}, "notes_on_the_results": {"notes": ["The plasma frequency is 3.20 eV in the ab plane and 3.83 along c, with a root mean square of 3.42. On their own k-mesh, these sums have 0.43 states per eV and atom at the Fermi level.", "The resistivity times λ is 21.0 × 10⁻¹⁶ Ω m² in the ab plane and 17.6 along c, with a harmonic mean of 19.7."]}, "run_times": {"this_property": ["r²SCAN single point with band energies, 3 runs (5 atoms, 512 k-points): from 14 s (bands at 89 k-points) to 26 s (bands at 320 k-points) on 4 vCPUs (AMD EPYC), summing to 58 s.", "BoltzTraP2, band interpolation and Boltzmann transport, 2 runs (5 atoms, 4 bands): 6 s (89 irreducible k-points) and 6 s (210 irreducible k-points) on 4 vCPUs (AMD EPYC).", "Together these used 4.7 vCPU-minutes."]}}